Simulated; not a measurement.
{"formula": "ZnNiMoO(PO4)2", "space_group": "Pnma", "property": "magnetic ground state among collinear orders", "method": {"name": "r²SCAN+U (U = 2.4 eV on Ni and 2.7 eV on Mo)", "program": "dft", "known_error": "On oxides and halides with a U in our tests, it told rightly whether a magnet has a net moment or is an antiferromagnet in 158 of 184, missed measured ordered moments by 0.3 μB on average, and gave an order to 10 of 11 that really have none. Its competing phases and elements may have used any of our builds. Put on one zero, their energies agreed within 0.13 meV per atom in nine of ten, but about one magnetic run in fifty ended in another state."}, "notes": ["The moments are spins alone, and a site's is that within a sphere whose radius is about 0.4 of its atom's shortest bond. That holds only a third to three quarters of a 4d or 5d ion's spin.", "A label such as O2 counts that element's sites, in the structure's order.", "The gap in r²SCAN+U may be too narrow, but a U on Mo or W can also open a gap in a crystal that is really a metal."], "caution": "Some of these results are doubtful; see the notes after them.", "structure": {"cell": {"a": 14.207, "b": 6.383, "c": 7.432}, "sites": [["Zn", "4c", 0.1856, 0.25, 0.0445], ["Ni", "4a", 0, 0, 0], ["Mo", "4c", 0.1179, 0.25, 0.6366], ["P", "4c", 0.3113, 0.25, 0.6332], ["P", "4c", 0.4258, 0.25, 0.1509], ["O", "4c", 0.0059, 0.25, 0.4882], ["O", "4c", 0.0677, 0.25, 0.8753], ["O", "4c", 0.2368, 0.25, 0.4813], ["O", "4c", 0.2464, 0.25, 0.8018], ["O", "4c", 0.4714, 0.25, 0.3373], ["O", "8d", 0.1309, 0.545, 0.1261], ["O", "8d", 0.1393, 0.5645, 0.6238]], "relaxed_in": "r²SCAN+U (U = 2.4 eV on Ni and 2.7 eV on Mo)", "starting_structure": "a calculated one from the Materials Project"}, "values": {"magnetic_order": "ferrimagnetic", "kind_of_order_is_decided_in_this_method": true, "net_moment_μB_per_formula_unit": 0.0, "site_moments_μB": {"Ni": 1.7, "Mo": -1.03, "O2": 0.06, "O5": 0.05}, "list_of_orders": [{"order": "the ground state's order (spins opposed in none of the Ni–Ni pairs at 3.19 Å, all of the Mo–Ni pairs at 3.57 Å, none of the Mo–Mo pairs at 5.06 Å and all of the Mo–Ni pairs at 5.75 Å)", "energy_meV_per_magnetic_atom": -41}, {"order": "spins opposed in none of the Ni–Ni pairs at 3.19 Å, all of the Mo–Ni pairs at 3.57 Å, all of the Mo–Mo pairs at 5.06 Å and 3/4 of the Mo–Ni pairs at 5.75 Å", "energy_meV_per_magnetic_atom": -41}, {"order": "spins opposed in none of the Ni–Ni pairs at 3.19 Å, all of the Mo–Ni pairs at 3.57 Å, none of the Mo–Mo pairs at 5.06 Å and half of the Mo–Ni pairs at 5.75 Å", "energy_meV_per_magnetic_atom": -40}, {"order": "spins opposed in all of the Ni–Ni pairs at 3.19 Å, half of the Mo–Ni pairs at 3.57 Å, all of the Mo–Mo pairs at 5.06 Å and half of the Mo–Ni pairs at 5.75 Å", "energy_meV_per_magnetic_atom": -24}, {"order": "parallel spins", "energy_meV_per_magnetic_atom": 0}]}, "ground_state": {"method": "r²SCAN+U", "program": "dft", "energy_above_hull_meV_per_atom": 69}, "notes_on_the_results": {"notes": ["By their coarse meshes of k-points, the list's energies can be several meV off.", "The crystal's relaxation moved far from the starting structure.", "Spins are parallel out to 3.19 Å, and opposed in all of the Mo–Ni pairs at 3.56 Å and in none of the Mo–Mo pairs at 5.05 Å.", "This is the lowest state found from 34 collinear starts. The list's distances and energies, per Ni or Mo atom, are from rougher runs with fewer k-points, on the structure relaxed from parallel spins. With the two compared states relaxed and with the full k-points, this state lies 43 meV per Ni or Mo atom below parallel spins. The list leaves out further states, from −33 up.", "The electrons with a U may settle in several states, and this is the lowest that a search found in this cell."]}}